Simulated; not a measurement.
{"formula": "CaMg2Sb2", "space_group": "P-3m1", "property": "Seebeck coefficient against doping and temperature", "of": {"carriers": "holes"}, "method": {"name": "Boltzmann equation at a constant relaxation time, on r²SCAN's bands with spin–orbit coupling and without rVV10", "program": "The DFT code and BoltzTraP2 26.3.1"}, "notes": ["BoltzTraP2 interpolated the bands from 266 k-points that symmetry leaves distinct, and misses further points near the edges by about 1 meV.", "Each mass is that of one parabolic band with as many holes and the same conductivity or Seebeck coefficient. Those are of the holes alone, and count the undoped crystal's own among them.", "The values without an axis are for grains of all orientations side by side.", "While one sign of carrier conducts, the coefficient depends on how the relaxation time changes with energy, and not on its length. The second set of values has scattering in proportion to the density of states, which in doped crystals missed measurements by more, nearly always falling short, and sometimes had the wrong sign.", "Doping only moves the Fermi level in the static crystal's bands, which is crude at 10²¹ per cm³. Phonon drag and polarons are left out, and whether the crystal can be so doped or so heated isn't calculated.", "The remaining notes are on the crystal's structure and ground state.", "Without spin–orbit coupling, a narrow gap in r²SCAN+rVV10 of a compound of Sb, Te, Hg or Tl can be too wide as well as too narrow.", "With spin–orbit coupling a gap in r²SCAN+rVV10 is usually too narrow, so it needn't be nearer the real one than the gap without."], "caution": "Some of these results are doubtful; see the notes after them.", "values": {"net_doping_per_cm3": [1e+18, 1e+19, 1e+20, 1e+21], "seebeck_coefficient_microvolt_per_K": {"300 K": [357, 179, 77, null], "600 K": [483, 292, 140, 49], "900 K": [523, 364, 190, 73]}, "seebeck_coefficient_with_scattering_by_density_of_states_microvolt_per_K": {"300 K": [280, 108, 30, null], "600 K": [389, 200, 67, 9], "900 K": [450, 267, 106, 17]}, "seebeck_coefficient_by_axis_microvolt_per_K": {"a": {"300 K": [371, 198, 90, null], "600 K": [508, 317, 154, 51], "900 K": [519, 384, 203, 76]}, "c": {"300 K": [348, 167, 62, null], "600 K": [460, 269, 122, 45], "900 K": [528, 341, 172, 67]}}, "conductivity_over_relaxation_time_1e18_per_ohm_m_s": {"300 K": [0.085, 0.79, 6.0, null], "600 K": [0.069, 0.67, 5.8, 40], "900 K": [0.062, 0.59, 5.4, 39]}, "conductivity_over_relaxation_time_by_axis_1e18_per_ohm_m_s": {"a": {"300 K": [0.05, 0.48, 4.9, null], "600 K": [0.048, 0.48, 4.8, 38], "900 K": [0.05, 0.47, 4.6, 37]}, "c": {"300 K": [0.16, 1.4, 8.3, null], "600 K": [0.11, 1.0, 7.7, 45], "900 K": [0.087, 0.83, 7.0, 44]}}, "undoped_seebeck_coefficient_microvolt_per_K": {"600 K": -146, "900 K": -150}, "undoped_seebeck_coefficient_with_scattering_by_density_of_states_microvolt_per_K": {"600 K": 507, "900 K": 276}, "undoped_seebeck_coefficient_by_axis_microvolt_per_K": {"a": {"600 K": -471, "900 K": -347}, "c": {"600 K": 655, "900 K": 430}}, "undoped_conductivity_over_relaxation_time_1e18_per_ohm_m_s": {"600 K": 0.00038, "900 K": 0.018}, "undoped_conductivity_over_relaxation_time_by_axis_1e18_per_ohm_m_s": {"a": {"600 K": 0.0004, "900 K": 0.021}, "c": {"600 K": 0.00033, "900 K": 0.014}}, "undoped_carriers_of_each_sign_per_cm3": {"600 K": 2500000000000000.0, "900 K": 1.3e+17}, "fermi_level_below_the_valence_band_top_eV": {"300 K": [-0.04, 0.03, 0.16, null], "600 K": [-0.15, -0.02, 0.14, 0.49], "900 K": [-0.29, -0.11, 0.1, 0.48]}, "conductivity_mass_in_electron_masses": {"300 K": [0.33, 0.36, 0.47, null], "600 K": [0.41, 0.42, 0.49, 0.7], "900 K": [0.47, 0.48, 0.52, 0.72]}, "seebeck_mass_in_electron_masses": {"300 K": [0.34, 0.37, 0.58, null], "600 K": [0.46, 0.48, 0.6, 0.82], "900 K": [0.55, 0.56, 0.63, 0.83]}, "highest_power_factor_over_relaxation_time_1e10_W_per_m_K2_s": {"300 K": 3.6, "600 K": 12, "900 K": 22}, "doping_at_that_power_factor_per_cm3": {"300 K": 1e+20, "600 K": 2e+20, "900 K": 3e+20}, "seebeck_coefficient_at_that_power_factor_microvolt_per_K": {"300 K": 69, "600 K": 109, "900 K": 119}, "with_a_coefficient_of_at_least_100_microvolt_per_K": {"highest_power_factor_over_relaxation_time_1e10_W_per_m_K2_s": {"300 K": 3.2}, "doping_at_that_power_factor_per_cm3": {"300 K": 5e+19}, "seebeck_coefficient_at_that_power_factor_microvolt_per_K": {"300 K": 101}}, "gap_of_these_bands_eV": 1.0}, "structure": {"cell": {"a": 4.647, "c": 7.523}, "sites": [["Ca", "1a", 0, 0, 0], ["Mg", "2d", "1/3", "2/3", 0.3687], ["Sb", "2d", "1/3", "2/3", 0.7548]], "relaxed_in": "r²SCAN+rVV10", "starting_structure": "a measured one from the Crystallography Open Database"}, "ground_state": {"method": "r²SCAN+rVV10", "program": "dft", "energy_above_hull_meV_per_atom": 0, "magnetic_order": "none"}, "notes_on_the_results": {"notes": ["The undoped crystal's own electrons and holes change the coefficient by 10 μV/K or more up to 10¹⁸ per cm³ at 900 K, and the second set's often at heavier doping and lower temperature too. Those values hang on the gap, and on giving electrons and holes the same relaxation time. r²SCAN usually makes a gap too narrow. HSE06 gives these bands a gap of 1.14 eV.", "The bands have a gap of 1.00 eV, against a gap of 1.16 eV without spin–orbit coupling.", "Within 0.3 eV of their top, the valence bands have maxima at Γ (one valley) and at Γ (one valley, 0.12 eV lower).", "The undoped values hang on the gap, and the coefficient above all on the assumption that electrons and holes have the same relaxation time. At 600 and 900 K the two sets disagree even in its sign, so the bands alone don't settle it. At 600 K they hold only for a perfect crystal, since a real one's defects can outnumber so few carriers. At 300 K the gap is too wide for the sums to give them.", "A null Seebeck coefficient at one doping is where the Fermi level would lie over 0.5 eV beyond the gap, which wasn't calculated.", "The highest power factor is sought among the dopings of 10¹⁷ to 10²¹ per cm³ that give the coefficient the carriers' own sign, and leave the Fermi level within 0.5 eV of the gap. At 300 K its coefficient is under 100 μV/K in size, so the carriers' own conduction of heat would leave a poor thermoelectric."], "on_the_method": {"known_error": "In our only tests with gaps over 1 eV in r²SCAN, on three oxides and TiCoSb, whose gaps reach 2.2 eV, it fell short of all 14 measured coefficients, typically by a third."}}, "run_times": {"this_property": ["r²SCAN single point, 2 runs (5 atoms): 6 s (75 k-points) and 7 s (320 k-points) on 4 vCPUs (AMD EPYC).", "r²SCAN single point with band energies, 2 runs (5 atoms, 75 k-points): 6 s (bands at 21 k-points) and 8 s (bands at 68 k-points) on 4 vCPUs (AMD EPYC).", "r²SCAN+SOC single point with band energies, 2 runs (5 atoms, 75 k-points): 8 s (bands at 4 k-points) and 16 s (bands at 40 k-points) on 4 vCPUs (AMD EPYC).", "r²SCAN+SOC single point with band energies, 2 runs (5 atoms, 75 k-points): 19 s (bands at 124 k-points) and 19 s (bands at 138 k-points) on 16 vCPUs (AMD EPYC).", "BoltzTraP2, band interpolation and Boltzmann transport (5 atoms, 7 bands, 266 irreducible k-points): 23 s on 4 vCPUs (Intel Xeon).", "BoltzTraP2, band interpolation and search for valleys (5 atoms, 7 bands, 266 irreducible k-points): 22 s on 4 vCPUs (Intel Xeon).", "Together these used 17 vCPU-minutes."]}}